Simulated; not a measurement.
{"formula": "Ti5AgAl4", "space_group": "P4/mmm", "property": "electric field gradients and quadrupole couplings", "method": {"name": "r²SCAN", "program": "dft", "known_error": "In our tests on 74 crystals, none a known magnet or with a U, 83 quadrupole couplings lay typically 10% from the measured ones, but small ones can be far off, and in four salts with nearly degenerate d orbitals Fe's Mössbauer splittings were mostly 1.6 to 3 times too large."}, "notes": ["The gradients are for atoms at rest. Vzz is the tensor's principal value of largest size. A coupling is the size of eQVzz/h, for the isotope's tabulated quadrupole moment Q (Stone, IAEA, INDC(NDS)-0833, 2021). A site's number counts its element's sites in the structure's order.", "The remaining notes are on the crystal's structure and ground state.", "r²SCAN can give a metal moments that are too large, or that the real one lacks, and can choose the wrong order."], "caution": "Some of these results are doubtful; see the notes after them.", "values": {"sites": {"Ti1": {"Vzz_1e21_V_per_m2": 2.36, "asymmetry": 0.07, "isotope": "49Ti", "quadrupole_coupling_size_MHz": 14.1, "highest_NQR_line_MHz": 3.01}, "Ti2": {"Vzz_1e21_V_per_m2": 2.77, "asymmetry": 0.02, "isotope": "49Ti", "quadrupole_coupling_size_MHz": 16.5, "highest_NQR_line_MHz": 3.54}, "Ti3": {"Vzz_1e21_V_per_m2": 1.43, "asymmetry": 0.08, "isotope": "49Ti", "quadrupole_coupling_size_MHz": 8.56, "highest_NQR_line_MHz": 1.83}, "Ag": {"Vzz_1e21_V_per_m2": -7.32, "asymmetry": 0.04}, "Al1": {"Vzz_1e21_V_per_m2": -2.52, "asymmetry": 0.02, "Vzz_axis": "along c", "isotope": "27Al", "quadrupole_coupling_size_MHz": 8.93, "highest_NQR_line_MHz": 2.68}, "Al2": {"Vzz_1e21_V_per_m2": -2.41, "asymmetry": 0.02, "Vzz_axis": "along c", "isotope": "27Al", "quadrupole_coupling_size_MHz": 8.55, "highest_NQR_line_MHz": 2.56}}}, "structure": {"cell": {"a": 2.819, "c": 20.457}, "sites": [["Ti", "1a", 0, 0, 0], ["Ti", "2g", 0, 0, 0.1989], ["Ti", "2g", 0, 0, 0.3957], ["Ag", "1d", 0.5, 0.5, 0.5], ["Al", "2h", 0.5, 0.5, 0.0997], ["Al", "2h", 0.5, 0.5, 0.2979]], "relaxed_in": "r²SCAN", "starting_structure": "a calculated one from the Alexandria database"}, "ground_state": {"method": "r²SCAN", "program": "dft", "energy_above_hull_meV_per_atom": 18, "magnetic_order": "antiferromagnetic"}, "notes_on_the_results": {"notes": ["By Löwdin's projections, Al1's p orbital along the axis of Vzz holds 1.00 electrons, and the two across it 0.77 each on average; Al2's p orbital along the axis of Vzz holds 1.02 electrons, and the two across it 0.77 each on average. These counts move charge from anions to cations, so they compare only between sites with like neighbours, and to about 0.03 electron. In our tests such counts followed large changes of a gradient, but not always those of about 10%.", "At Ti1, Ti2, Ti3 and Ag, a coarser mesh of k-points may change the gradient by up to a quarter, or by 0.04 × 10²¹ V/m² where it is small.", "The gradients are those of the magnetic state, whose order, uneven filling of the orbitals or slight distortion can give a site a gradient or an asymmetry that the structure's symmetry forbids. Where it makes a site's atoms differ, the largest is given. Vzz runs from −7.32 to −6.96 at Ag. An NQR line leaves out the hyperfine field of that order, which would split it.", "The remaining notes are on the crystal's structure and ground state.", "In its magnetic order, a distortion shifts atoms by up to 0.02 Å, which is averaged out in the structure that is given."]}, "run_times": {"this_property": ["r²SCAN single point with electric field gradients, 2 runs (40 atoms, spin-polarised): 1.8 min (96 k-points) and 2.1 min (168 k-points) on 16 vCPUs (AMD EPYC).", "r²SCAN single point (40 atoms, 256 k-points, spin-polarised): 4.5 min on 16 vCPUs (AMD EPYC).", "Together these used 2.2 vCPU-hours."]}}